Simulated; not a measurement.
{"formula": "Ca3UZr2P6", "space_group": "C2/m", "property": "band gap", "method": {"name": "HSE06, without phonons or spin–orbit coupling", "program": "dft", "known_error": "In our tests HSE06 closed several narrow gaps, of up to 0.3 eV, and an optical one of 0.75 eV. A zero can also be false where the real crystal has a lower symmetry."}, "notes": ["The run keeps the crystal's symmetry, so it could miss a gap that needs orbitals or charges to order.", "The remaining notes are on the crystal's structure and ground state.", "A partly filled 5f shell has several states in r²SCAN, and a calculation can end in one that is up to 0.1 eV per atom above the lowest, with another gap and another ranking of the magnetic orders. In our tests, r²SCAN's volumes for metals with moments on uranium ran from 4% too small to 7% too large.", "DFT can miss strong correlation in the 5f bands of uranium, so the real states at the Fermi level may be quite different.", "r²SCAN can give a metal moments that are too large, or that the real one lacks, and can choose the wrong order."], "caution": "The crystal's structure or ground state is in some doubt; see the notes after the results.", "structure": {"cell": {"a": 6.803, "b": 11.791, "c": 6.988, "beta": 108.97}, "sites": [["Ca", "2a", 0, 0, 0], ["Ca", "4g", 0, 0.3341, 0], ["U", "2d", 0, 0.5, 0.5], ["Zr", "4h", 0, 0.1664, 0.5], ["P", "4i", 0.2362, 0, 0.7249], ["P", "8j", 0.2445, 0.3305, 0.7254]], "relaxed_in": "r²SCAN", "starting_structure": "a calculated one from the Alexandria database"}, "values": {"band_gap_eV": 0.0}, "ground_state": {"method": "r²SCAN", "program": "dft", "energy_above_hull_meV_per_atom": 0, "band_gap_eV": 0.0, "band_gap_with_spin_orbit_eV": 0.0, "magnetic_order": "antiferromagnetic"}, "notes_on_the_results": {"notes": ["The remaining notes are on the crystal's structure and ground state.", "The ground state's moments on uranium are the spins alone, without the orbital moments that spin–orbit coupling brings. The real moments on uranium, and their order, may be quite different, and in many such metals they vanish."]}, "run_times": {"this_property": ["HSE06 single point with band energies (24 atoms, 24 k-points, bands at 7 k-points, spin-polarised): 1.9 h on 32 vCPUs (Intel Xeon).", "PBEsol+U single point, with its SCF unconverged (24 atoms, 9 k-points, spin-polarised): 20 min on 4 vCPUs (Intel Xeon).", "PBEsol+U single point, 3 runs (24 atoms, 9 k-points, spin-polarised): 34 s to 15 min each on 4 vCPUs (Intel Xeon), summing to 17 min.", "PBEsol+U search for the lowest filling of the orbitals (24 atoms, 9 k-points, spin-polarised, light settings): 7.7 min on 4 vCPUs (Intel Xeon).", "HSE06 single point with band energies, with its SCF unconverged, 6 runs (24 atoms, 24 k-points, bands at 7 k-points, spin-polarised): 3.6 to 11 min each on 32 vCPUs (Intel Xeon), summing to 44 min.", "Together these used 88 vCPU-hours."]}}